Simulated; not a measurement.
{"film": "TiSi", "face": "TiSi(210)", "precursor": "TiCpCl3", "co_reactants": ["SiH3Cl"], "abbreviations": {"CpH": "cyclopentadiene, C5H6", "Cp": "cyclopentadienyl, C5H5"}, "about": "A calculated cycle of thermal atomic layer deposition (ALD), in growth on one face of the film itself, so it says nothing of nucleation on another material. Its values are calculated, and use a measurement only where they say so. The precursor and the process may never have been tried, and volatility wasn't calculated. * marks an adsorbed species, (g) a gas and (s) a solid. Formulas show which atoms are joined, and no multiple bonds.", "caveat": "In rev-vdW-DF2's tests of this slab with Cl, CO and an adatom, a finer k-mesh than the energies' moved an energy of adsorption by up to 0.005 eV (0.3%), a wider cell (where the site was the same) by 0.006 eV (0.4%), and more held layers by 0.03 eV (1.6%), where the percentages are of those energies' mean size.", "series": ["Thermal ALD on TiSi(210) with SiH3Cl, in which the metal's precursor changes", "Thermal ALD on TiSi(210) from TiCpCl3, in which the co-reactant changes", "Thermal ALD from TiCpCl3 and SiH3Cl, in which the film or its face changes"], "conditions": "TiCpCl3 at 10 Pa for 2 s, then SiH3Cl at 100 Pa for 10 s, each followed by 5 s in vacuum.", "method": {"slab": "The slab was cut from the crystal at rev-vdW-DF2's lattice (a = 6.520, b = 3.632, c = 4.994 Å), and is 8.2 Å thick, with its lowest 56% of atoms held and Si outermost. In rev-vdW-DF2 it had the lowest surface energy of 38 endings of 9 low-index faces that aren't polar, each in its smallest cell, at chemical potentials midway between those of the film's equilibria with its two neighbouring solids.", "dft": "Plane-wave PAW DFT in our DFT code. Each adsorbed fragment and each step was calculated alone on a slab about 11 to 14 Å wide. Learned potentials proposed poses and paths, and rev-vdW-DF2 gave the structures and the adsorbates' harmonic vibrations. r²SCAN+rVV10, optB88-vdW and RPBE are single points on those. optB88-vdW is close kin to rev-vdW-DF2, so their agreement shows little. RPBE has no dispersion, and can leave a molecule unbound on those structures, which acts as a false barrier to its landing, so its kinetics means little for bulky precursors.", "network": "The steps were listed by rule: the loss of each ligand, the scissions of small fragments, chosen transfers of H and of ligands, and the ways to volatile products. A step outside that list may be faster. A metal complex or silane that any of our cycles doses is taken only in the pose in which it lands, even where a step makes it on the face. Some have a form that is lower by 0.2 to about 2 eV, so such a step can be far too slow. A larger ligand breaks down only by the one or two routes that a rough search with the learned potential PET-MAD found easiest, and takes H in one order. That choice matters: for one Ru precursor, adding other cycles' carbon fragments cut the growth 7 to 600 times, and the precursor's own deposition thousands of times.", "rates": "Harmonic transition-state theory, on the adsorbates' own modes less a saddle's lowest, with those under 50 cm⁻¹ raised to that, and ideal gases with their full entropy. There's no tunnelling, and equivalent paths count once. Diffusion and a molecule's landing in its adsorbed state are assumed to have no barrier. An atom joins or leaves a solid, with no barrier, as a bare adatom. On a flat face a lone one usually lies well above the solid, so the last ligand may leave more easily at a real step or island. A metal atom can also do so with one of the face's O, as at a kink, and in a further run with one halogen. Either can give etching, which may or may not be real. Where DFT's layers of a compound film's own elements, or of Al or Zn, gather into islands, atoms also pass straight between those and the solids, which can speed etching as well as growth, though a step's values are a lone adatom's. Other atoms first have to leave theirs.", "simulation": "Our own mean-field rate equations, with 15 sites a nm² and nothing fitted to measurements, ran from the clean face for up to 100 cycles. Residues can go on building up for thousands, so even a growth that isn't marked as still changing may later fall, or stop. By-products never return, one with a metal, Si or B but no C or H leaves no faster than its vapour pressure in that functional allows (where it isn't also a reactant, and the calculated solids and 100 Pa of O2 can make it up; RPBE's is often many powers of ten above the others', and can give false etching), and the face keeps its structure. In a cycle, residues stay on top and block the face, and a solid that their chemical potentials favour is only noted. The precursor was also run by itself, on the steps that all its cycles on this face share, and once more with its metal's carbides, nitrides, oxides and phosphides free to grow and one atomic layer of the film within reach. Any carbon of its own can also become graphite, with no barrier, in a third such run, and in no other. In those three its own O, and its N except on a nitride, are crowded as its other fragments are. No other solid has a surface of its own, so the model can miss the growth of an oxide that ends a real window. The cycles ended sooner only where they repeated exactly, or were very slow to integrate. Any others are marked as still changing if their deposit varied by over 5% plus 0.005 atoms a nm² in the last 30, unless they swing. A swing's mean can depend on the time steps. The metal and each calculated compound of the film's two elements can grow, with no barrier to nucleation or to mixing, though a bare metal atom reaches a compound only through its pure solid, and one atomic layer of the earlier film can react in each cycle, or in the whole of a reactant's run by itself. Many windows rest on that depth. Si or B that nothing takes up stays adsorbed, so its dose limits itself by assumption. Bare foreign adatoms that are under 1e-20 a site name no solid, unless the face also holds islands of them, or bare carbon chains.", "crowding": "A fragment's binding weakens as in DFT's layers of it, or of one with the same two or more atoms other than H, and steeply beyond the densest, which a small cell can make too sharp for a large ligand. Any other, and NH3, is raised by the layer's spreading pressure times its van der Waals footprint, and if it's volatile by at most its binding. Any attraction in DFT's layers is left out, unless single atoms gather into islands. A gas with a calculated vapour pressure counts as volatile above 1e-4 Pa, a sharp switch that can itself start or stop the growth. Only this cycle's own layers lend their curves, so another cycle on this face may crowd the same fragment differently. A molecule that may lie on top of the layer takes almost no room, so one that evaporates slowly can pile up past a layer. A metal complex's saddle is raised as its reactants are, and any other by the mean of its two sides. There are no hydrogen bonds between unlike species, so NH3 and H2O are hindered too much. In 5678 of our rev-vdW-DF2 calculations of a fragment or a saddle in a layer of another, made after this rule was chosen, the mean rise was 0.52 eV, and 0.80 eV by this rule, whose mean error was 0.50 eV (77% of the rises' mean size). 40% of those layers were of O, CO, Cl or F, and 75% on pure metals. A full layer can jam, since a step's products need their whole size in it, which can give a false lack of growth. Growth can be very sensitive to those sizes: making one residue 7% smaller cut one cycle's a hundredfold, and giving fragments that differ only in H their own sizes, in place of one, moved some onsets by over 200 K, in several functionals alike. The model also assumes that H crowds only H, that bare metal atoms crowd only each other, that a co-reactant's own O, N, halogen, Si, B, Al or Zn species crowd only each other (but for O beside a halide or oxide precursor), and that all the rest crowd each other. In DFT's layers those groups do crowd each other. The assumption stands in for a real layer's defects and for reactions on top of it, so the groups' amounts can add up to more than a real face holds. One further run has a single group. Where a layer was calculated in two cells, and its lone fragment binds more strongly in the wider one than in the narrower, that gain is left out, as is any smaller repulsion."}, "checks_against_measurements": ["This model missed our pass mark against published processes (70% of each outcome right, and temperatures within 50 K, better than guessing their median and 75% in order). So did an earlier version, whose cases guided its changes. It ran at its own doses, on flat faces, and is fitted to no case, but wasn't built blind to any. Growth counted, self-limited or not, at any temperature that the paper tried, unless one foreign solid stayed favoured. The figures are rev-vdW-DF2's. Its new cases are too few for a pass. Of 6 processes that grew the metal, it grew it in 3, but all of those are just old cases with one more dose. In 6 that grew an oxide or a nitride, it grew no metal, but nothing else either. For 7 precursors, its temperatures of decomposition were a mean 219 K from the published ones (42% of the absolute temperature; +162 K with its sign), or 120 K (23%; +40 K) if their carbon can become graphite, against 85 K for guessing their median. Many of the published ones are only upper bounds, and one is disputed. On the old cases, which are no test of the changes, it grew the metal in 19 of the 24 that did (RPBE in 4, and rev-vdW-DF2 in 2 if every adsorbate crowds every other), and wrongly in 3 of the 11 that didn't. It was off by 78 K (16%; +58 K) in 18 lowest reported temperatures of growth, against 47 K for guessing, and by 267 K (50%; +255 K) in 8 of decomposition, or 126 K (24%; +37 K) with graphite, against 86 K. Temperatures outside 50 to 650 °C count as those ends, and without graphite 9 of the 15 precursors didn't decompose below 650 °C. Most of the processes that grew the metal burn the ligands of Ru, Rh or Ir, and none confirms the model's growth from a chloride, or of a silicide or an aluminide.", "The model also missed our pass mark on published processes for Co, Cu, Ni, Pt, W and four nitrides, with no silicide or aluminide among them. They were listed beforehand, but the model was then changed after runs on closely related cycles, and a few weren't calculated. In rev-vdW-DF2 it grew the metal in 13 of 15 that did (7 if every adsorbate crowds every other, and 4 in RPBE), though two of those were only a Cu precursor's own decomposition. The count stayed at 13 until more of nitrogen's steps were added, which made it 14, but that came after these results had been seen, so the gain is no test. It grew the metal in just 2 of 12 more that had been set aside as poorer tests. It grew a conducting nitride in 2 of 10 that did, and only from 450 °C. Of 28 that gave an oxide, another nitride or nothing, it wrongly grew the conductor in 11 (4 with that crowding), and nothing in 14. With O₂ or O₃ as the only co-reactant, all 12 processes of Co, Cu, Ni and W really gave oxides, but it gave the metal in 7. It was off by a mean 122 K (23% of the absolute temperature; +89 K with its sign) in 11 lowest reported temperatures of growth, most of all on the nitrides, against 79 K for guessing their median. In 11 temperatures of decomposition, many only bounds and none on Cu or Ni, it was off by 264 K (51%; +264 K), or 135 K (26%; +84 K) with graphite, against 66 K. Those figures count as 650 °C the 2 that didn't grow below that, and the 7 that didn't decompose (1 with graphite).", "Against the tabulated enthalpies of 26 whole reactions of 12 precursors (halides, carbonyls and RuO₄), for each molecule of precursor, the mean absolute error was 1.57 eV (47% of the mean size) in rev-vdW-DF2, 1.59 (47%) in r²SCAN+rVV10, 1.94 (57%) in optB88-vdW and 1.76 (52%) in RPBE. Every one was too far uphill in every method, so the methods' spread doesn't show this error. VASP repeated three of them in all but RPBE, and was a further 0.05 to 0.36 eV uphill (2% to 13% of the error). In rev-vdW-DF2, 93 differences between them of over 0.3 eV (5.1 on average) were 15% off, and 95% had the right sign. So rev-vdW-DF2 missed our pass mark (0.5 eV and 15%). For 3 that burn two precursors' ligands, the mean absolute error was 5.53 eV (8.9% of the mean size) in rev-vdW-DF2, 4.46 (7.1%) in r²SCAN+rVV10, 5.67 (9.1%) in optB88-vdW and 4.88 (7.8%) in RPBE. So rev-vdW-DF2 missed our pass mark (the same).", "Against 15 barriers of small molecules on Ru, Rh, Ir and NiAl, derived from measurements (three are those of functionals that match molecular beams, one of them RPBE), the mean absolute error was 0.41 eV (46% of the mean size) in rev-vdW-DF2, 0.50 (55%) in r²SCAN+rVV10, 0.35 (39%) in optB88-vdW and 0.16 (18%) in RPBE. On average rev-vdW-DF2 put the 7 from the gas 0.56 eV (77%) too low, the 5 splittings on the surface 0.29 eV (31%) too low and the 3 recombinations 0.28 eV (22%) too high. In rev-vdW-DF2, 29 differences between them of over 0.2 eV (0.87 on average) were 58% off, and 86% had the right sign. So rev-vdW-DF2 missed our pass mark (0.2 eV and 25%, with differences under 50% off and 85% right in sign). RPBE met it. Trends between faces are barely tested. No measured case had a halogen, a precursor or a large ligand, or was on Mo or a silicide.", "Against 9 binding energies of H, O and small molecules on Ru, Rh and Ir, derived from measurements, the mean absolute error was 0.33 eV (29% of the mean size) in rev-vdW-DF2, 0.49 (43%) in r²SCAN+rVV10, 0.33 (29%) in optB88-vdW and 0.29 (25%) in RPBE. In rev-vdW-DF2, all of them were too strong. RPBE's error is mostly that of NH₃ and two alkanes, which it binds too weakly or not at all. In rev-vdW-DF2, 7 differences between them of over 0.2 eV (0.61 on average) were 25% off, and 100% had the right sign. So rev-vdW-DF2 missed our pass mark (0.2 eV and 25%, with differences under 50% off and 85% right in sign). Trends between faces are barely tested. No measured case had a halogen, a precursor or a large ligand, or was on Mo or a compound."], "this_network": {"fragments": 77, "steps": {"with a saddle": 102, "with no saddle on their lowest proposed path": 2, "with an estimated top": 4, "dropped, since a fragment of theirs falls apart by itself": 1}, "layers": 14}, "how_steps_are_given": "Each functional's list is the reaction energy and the barrier (electronic, in eV), and log10 of the rate constant per second at 200, 300 and 400 °C. All are for the bare face, and count from reactants that lie apart, so crowding changes them. A rate is the constant times each reactant's coverage, and a landing's is for one site at its dose's pressure. The bonds and the prefactor are rev-vdW-DF2's, and the prefactor goes with the electronic barrier at 300 °C. The lists of fastest steps rank only scissions, chosen transfers and desorption, and not additions or most other reverse steps, which may be faster.", "cycle": {"simulation": "rev-vdW-DF2's at 525 °C", "outcome": "self-limited growth, off the film's composition, with solid SiC favoured", "its last cycle's balance for each Ti atom, to two figures, without traces but with side reactions, which an endless supply of gas can make huge": "1.1 TiCpCl3(g) + 6.2 SiH3Cl(g) → TiSi2(s) + 0.15 TiCl4(g) + 4.1 SiCl2(g) + 2.9 C2H2(g) + 8.9 H2(g) + 0.71 HCl(g)", "route": "One closed route along that cycle's net flows, for one unit of TiSi2. Others run beside it, so its net reaction needn't be the balance.", "net": {"reaction": "TiCpCl3(g) + 7 SiH3Cl(g) → TiSi2(s) + 5 SiCl2(g) + 5/2 C2H2(g) + 21/2 H2(g)", "electronic energy, and free energy at 200, 300 and 400 °C with each gas at 1 bar, in eV": {"rev-vdW-DF2": [12.33, 5.26, 3.96, 2.65], "r²SCAN+rVV10": [14.63, 7.56, 6.26, 4.94], "optB88-vdW": [12.73, 5.66, 4.36, 3.05], "RPBE": [12.04, 4.97, 3.67, 2.36]}, "agreement": "The functionals agree on the sign at 300 °C, where they differ by up to 2.59 eV, or 57% of its mean size.", "by_other_methods": {"about": "Enthalpy at 298 K, partly from measurement. The gases and the solid's free atoms are in each method, in Gaussians, with rev-vdW-DF2's vibrations. The atoms condense by their elements' measured enthalpies of sublimation (CRC Handbook, 2000), and a compound forms from its elements in rev-vdW-DF2. It has no spin–orbit coupling, whose lowering of a heavy atom would put deposition further downhill. No rate or simulation uses it. Against the tabulated enthalpies of 12 reductions of gaseous halides and oxides by H₂, the mean absolute error was 0.46 eV (20% of the mean size) in ωB97M-V, 0.55 (23%) in ωB97M(2) and 0.35 (15%) in CCSD(T). So ωB97M-V missed our pass mark (0.5 eV and 15%). On the 26 reactions by which the slabs' methods were checked, the mean absolute error was 0.72 eV (21% of the mean size) in ωB97M-V, 0.85 (25%) in ωB97M(2) and 0.32 (9.4%) in CCSD(T). On the 3 that burn ligands, the mean absolute error was 1.68 eV (2.7% of the mean size) in ωB97M-V, 1.68 (2.7%) in ωB97M(2) and 0.32 (2.1%) in CCSD(T) (on the 1 that gave a value). No scored case had Rh or Ir.", "enthalpy_at_25_°C_eV": {"CCSD(T)": 12.0, "ωB97M-V": 11.32, "ωB97M(2)": 12.14}}}, "doses": [{"dose": "TiCpCl3", "sum": "TiCpCl3(g) + 7/2 Si* → TiSi2(s) + 3/2 SiCl2(g) + 5/2 C2H2(g)", "steps": [{"step": "TiCpCl3(g) → TiCpCl3*", "rev-vdW-DF2": [-2.08, 0.0, 3.7, 3.7, 3.7], "r²SCAN+rVV10": [-2.08, 0.0, 3.7, 3.7, 3.7], "optB88-vdW": [-2.16, 0.0, 3.7, 3.7, 3.7], "RPBE": [-0.28, 0.0, 0.7, 0.4, 0.2]}, {"step": "TiCpCl3* → TiCpCl2* + Cl*", "rev-vdW-DF2": [-0.51, 0.13, 11.4, 11.6, 11.8], "r²SCAN+rVV10": [-0.51, 0.12, 11.5, 11.7, 11.8], "optB88-vdW": [-0.45, 0.12, 11.5, 11.7, 11.9], "RPBE": [-0.53, 0.03, 12.5, 12.5, 12.5], "bonds_at_the_saddle": "Ti–Cl 3.17 Å", "log10_prefactor": 12.7}, {"step": "TiCpCl2* → TiCpCl* + Cl*", "rev-vdW-DF2": [0.29, 0.46, 8.0, 8.9, 9.5], "r²SCAN+rVV10": [0.32, 0.43, 8.4, 9.2, 9.8], "optB88-vdW": [0.28, 0.46, 8.1, 8.9, 9.5], "RPBE": [0.08, 0.37, 9.1, 9.7, 10.2], "bonds_at_the_saddle": "Ti–Cl 3.73 Å", "log10_prefactor": 13.0}, {"step": "TiCpCl* → Ti(Cp)* + Cl*", "rev-vdW-DF2": [0.98, 1.02, 3.0, 4.9, 6.2], "r²SCAN+rVV10": [0.9, 0.9, 4.2, 6.0, 7.1], "optB88-vdW": [0.95, 0.95, 3.8, 5.6, 6.8], "RPBE": [0.79, 0.79, 5.5, 7.0, 8.1], "bonds_at_the_saddle": "Ti–Cl 3.59 Å", "log10_prefactor": 13.8}, {"step": "Ti(Cp)* → Ti(cyclo[CCHCHCHCH])* + H*", "rev-vdW-DF2": [0.2, 1.0, 3.3, 4.9, 6.0], "r²SCAN+rVV10": [0.4, 1.09, 2.4, 4.1, 5.4], "optB88-vdW": [0.31, 1.05, 2.7, 4.4, 5.6], "RPBE": [0.62, 1.11, 2.1, 3.9, 5.2], "bonds_at_the_saddle": "C–H 1.68 Å", "log10_prefactor": 13.7}, {"step": "Ti(cyclo[CCHCHCHCH])* → Ti* + cyclo[CCHCHCHCH]*", "rev-vdW-DF2": [1.26, 1.66, -5.1, -2.0, 0.2], "r²SCAN+rVV10": [1.23, 1.6, -4.5, -1.5, 0.6], "optB88-vdW": [1.22, 1.61, -4.6, -1.6, 0.5], "RPBE": [1.35, 1.77, -6.2, -2.9, -0.6], "bonds_at_the_saddle": "Ti–C 2.85 Å", "log10_prefactor": 12.6}, {"step": "cyclo[CCHCHCHCH]* → CHCHCHCHC*", "rev-vdW-DF2": [0.34, 1.72, -4.0, -0.9, 1.2], "r²SCAN+rVV10": [0.31, 1.78, -4.6, -1.4, 0.8], "optB88-vdW": [0.35, 1.73, -4.1, -1.0, 1.2], "RPBE": [0.53, 1.82, -5.0, -1.8, 0.5], "bonds_at_the_saddle": "C–C 2.02 Å", "log10_prefactor": 14.2}, {"step": "CHCHCHCHC* → CHCHCHC* + CH*", "rev-vdW-DF2": [0.0, 1.21, 1.0, 3.2, 4.7], "r²SCAN+rVV10": [-0.05, 1.23, 0.8, 3.0, 4.5], "optB88-vdW": [0.01, 1.23, 0.8, 2.9, 4.5], "RPBE": [0.06, 1.28, 0.2, 2.5, 4.1], "bonds_at_the_saddle": "C–C 2.21 Å", "log10_prefactor": 13.8}, {"step": "CHCHCHC* → CHCHC* + CH*", "rev-vdW-DF2": [0.58, 1.67, -3.8, -0.8, 1.3], "r²SCAN+rVV10": [0.54, 1.78, -5.0, -1.8, 0.5], "optB88-vdW": [0.54, 1.62, -3.3, -0.4, 1.7], "RPBE": [0.61, 1.73, -4.4, -1.3, 0.9], "bonds_at_the_saddle": "C–C 2.14 Å", "log10_prefactor": 13.9}, {"step": "CHCHC* → CHC* + CH*", "rev-vdW-DF2": [0.64, 1.4, -0.9, 1.6, 3.3], "r²SCAN+rVV10": [0.58, 1.43, -1.3, 1.3, 3.1], "optB88-vdW": [0.61, 1.38, -0.8, 1.7, 3.4], "RPBE": [0.66, 1.38, -0.8, 1.7, 3.4], "bonds_at_the_saddle": "C–C 2.10 Å", "log10_prefactor": 13.9}, {"step": "Cl* + Si* → SiCl*", "times": "3/2", "rev-vdW-DF2": [0.25, 0.37, 8.4, 9.1, 9.6], "r²SCAN+rVV10": [0.33, 0.5, 7.1, 8.0, 8.7], "optB88-vdW": [0.25, 0.39, 8.2, 9.0, 9.5], "RPBE": [0.32, 0.49, 7.2, 8.1, 8.7], "bonds_at_the_saddle": "Si–Cl 2.63 Å", "log10_prefactor": 12.4}, {"step": "SiCl* + Cl* → SiCl2*", "times": "3/2", "rev-vdW-DF2": [0.0, 0.14, 11.1, 11.4, 11.6], "r²SCAN+rVV10": [-0.02, 0.21, 10.4, 10.8, 11.1], "optB88-vdW": [0.06, 0.17, 10.8, 11.2, 11.4], "RPBE": [0.08, 0.26, 9.9, 10.4, 10.7], "bonds_at_the_saddle": "Cl–Si 2.88 Å", "log10_prefactor": 12.7}, {"step": "SiCl2* → SiCl2(g)", "times": "3/2", "rev-vdW-DF2": [2.48, 2.48, -8.4, -4.0, -1.0], "r²SCAN+rVV10": [2.62, 2.62, -10.0, -5.3, -2.1], "optB88-vdW": [2.42, 2.42, -7.8, -3.5, -0.5], "RPBE": [1.47, 1.47, 2.3, 4.8, 6.5], "log10_prefactor": 17.7}, {"step": "Ti* → Ti(s)", "reaction_energy_eV": {"rev-vdW-DF2": -1.12, "r²SCAN+rVV10": -0.99, "optB88-vdW": -1.12, "RPBE": -1.08}}, {"step": "1/2 Ti(s) + Si* → 1/2 TiSi2(s)", "times": "2", "reaction_energy_eV": {"rev-vdW-DF2": -1.04, "r²SCAN+rVV10": -1.15, "optB88-vdW": -0.98, "RPBE": -1.05}}, {"step": "CHC* → C2* + H*", "times": "3/2", "rev-vdW-DF2": [0.46, 1.13, 2.4, 4.3, 5.6], "r²SCAN+rVV10": [0.48, 1.2, 1.7, 3.7, 5.1], "optB88-vdW": [0.48, 1.19, 1.8, 3.8, 5.2], "RPBE": [0.57, 1.21, 1.5, 3.5, 5.0], "bonds_at_the_saddle": "C–H 1.52 Å", "log10_prefactor": 14.2}, {"step": "C2* → 2 C*", "times": "3/2", "note": "Its top isn't a converged saddle, but is held where a learned potential's was.", "rev-vdW-DF2": [0.84, 1.54, -2.5, 0.3, 2.2], "r²SCAN+rVV10": [1.05, 1.76, -4.9, -1.7, 0.6], "optB88-vdW": [0.7, 1.42, -1.2, 1.3, 3.1], "RPBE": [1.04, 1.62, -3.4, -0.4, 1.6], "log10_prefactor": 13.8}, {"step": "CH* + C* → CHC*", "times": "3", "rev-vdW-DF2": [-0.58, 0.5, 8.0, 8.8, 9.5], "r²SCAN+rVV10": [-0.63, 0.67, 6.1, 7.3, 8.2], "optB88-vdW": [-0.47, 0.52, 7.8, 8.7, 9.3], "RPBE": [-0.68, 0.53, 7.6, 8.5, 9.2], "bonds_at_the_saddle": "C–C 2.27 Å", "log10_prefactor": 13.2}, {"step": "CHC* + H* → C2H2*", "times": "5/2", "rev-vdW-DF2": [-0.61, 0.74, 5.6, 7.0, 7.9], "r²SCAN+rVV10": [-0.65, 0.8, 5.0, 6.4, 7.5], "optB88-vdW": [-0.61, 0.77, 5.3, 6.7, 7.7], "RPBE": [-0.71, 0.69, 6.2, 7.4, 8.3], "bonds_at_the_saddle": "C–H 1.56 Å", "log10_prefactor": 13.5}, {"step": "C2H2* → C2H2(g)", "times": "5/2", "rev-vdW-DF2": [2.58, 2.58, -9.7, -5.0, -1.7], "r²SCAN+rVV10": [2.73, 2.73, -11.3, -6.3, -2.9], "optB88-vdW": [2.46, 2.46, -8.4, -4.0, -0.8], "RPBE": [1.79, 1.79, -1.3, 1.9, 4.2], "log10_prefactor": 17.7}]}, {"dose": "SiH3Cl", "sum": "7 SiH3Cl(g) → 7/2 SiCl2(g) + 21/2 H2(g) + 7/2 Si*", "steps": [{"step": "SiH3Cl(g) → SiH3Cl*", "times": "7", "rev-vdW-DF2": [-1.45, 0.0, 5.0, 5.0, 4.9], "r²SCAN+rVV10": [-1.47, 0.0, 5.0, 5.0, 4.9], "optB88-vdW": [-1.34, 0.0, 5.0, 5.0, 4.9], "RPBE": [-0.52, 0.0, 5.0, 5.0, 4.7]}, {"step": "SiH3Cl* → SiH2Cl* + H*", "times": "7", "rev-vdW-DF2": [0.0, 0.15, 12.5, 12.7, 12.8], "r²SCAN+rVV10": [0.03, 0.2, 12.0, 12.3, 12.5], "optB88-vdW": [-0.01, 0.16, 12.4, 12.6, 12.8], "RPBE": [0.03, 0.16, 12.4, 12.6, 12.8], "bonds_at_the_saddle": "Si–H 2.07 Å", "log10_prefactor": 14.0}, {"step": "SiH2Cl* → SiHCl* + H*", "times": "7", "rev-vdW-DF2": [0.09, 0.33, 10.3, 10.8, 11.2], "r²SCAN+rVV10": [0.1, 0.31, 10.4, 10.9, 11.3], "optB88-vdW": [0.12, 0.38, 9.7, 10.3, 10.8], "RPBE": [0.13, 0.32, 10.3, 10.8, 11.2], "bonds_at_the_saddle": "Si–H 2.03 Å", "log10_prefactor": 13.7}, {"step": "SiHCl* → SiH* + Cl*", "times": "7", "rev-vdW-DF2": [0.0, 0.05, 12.2, 12.3, 12.3], "r²SCAN+rVV10": [0.05, 0.15, 11.2, 11.4, 11.6], "optB88-vdW": [-0.03, 0.08, 12.0, 12.1, 12.2], "RPBE": [0.02, 0.18, 10.8, 11.2, 11.4], "bonds_at_the_saddle": "Si–Cl 2.88 Å", "log10_prefactor": 12.7}, {"step": "SiH* → Si* + H*", "times": "7", "rev-vdW-DF2": [-0.08, 0.28, 10.8, 11.2, 11.5], "r²SCAN+rVV10": [-0.12, 0.32, 10.4, 10.9, 11.3], "optB88-vdW": [-0.01, 0.36, 9.9, 10.5, 10.9], "RPBE": [-0.06, 0.32, 10.3, 10.8, 11.2], "bonds_at_the_saddle": "Si–H 2.03 Å", "log10_prefactor": 13.7}, {"step": "Cl* + Si* → SiCl*", "times": "7/2", "values": "as above"}, {"step": "SiCl* + Cl* → SiCl2*", "times": "7/2", "values": "as above"}, {"step": "SiCl2* → SiCl2(g)", "times": "7/2", "values": "as above"}, {"step": "2 H* → H2*", "times": "21/2", "rev-vdW-DF2": [0.11, 0.74, 6.3, 7.6, 8.5], "r²SCAN+rVV10": [0.14, 0.79, 5.8, 7.2, 8.2], "optB88-vdW": [0.07, 0.74, 6.3, 7.6, 8.6], "RPBE": [-0.01, 0.69, 6.8, 8.0, 8.9], "bonds_at_the_saddle": "H–H 1.36 Å", "log10_prefactor": 14.1}, {"step": "H2* → H2(g)", "times": "21/2", "rev-vdW-DF2": [0.38, 0.38, 11.3, 11.9, 12.2], "r²SCAN+rVV10": [0.42, 0.42, 10.9, 11.5, 12.0], "optB88-vdW": [0.36, 0.36, 11.6, 12.1, 12.4], "RPBE": [0.17, 0.17, 13.0, 13.1, 13.1], "log10_prefactor": 15.2}]}]}, "competing_reactions": {"fastest_steps_of_each_reactant_and_ligand": {"TiCpCl3*": [{"step": "TiCpCl3* → TiCpCl2* + Cl*", "values": "as above"}, {"step": "TiCpCl3* + SiH3* → TiCpCl2* + SiH3Cl*", "rev-vdW-DF2": [-0.3, 0.23, 9.9, 10.3, 10.6], "r²SCAN+rVV10": [-0.27, 0.25, 9.7, 10.1, 10.5], "optB88-vdW": [-0.18, 0.26, 9.6, 10.1, 10.4], "RPBE": [-0.24, 0.24, 9.9, 10.3, 10.6], "bonds_at_the_saddle": "Ti–Cl 3.62 Å, Cl–Si 2.77 Å", "log10_prefactor": 12.4}, {"step": "TiCpCl3* + Si* → TiCpCl2* + SiCl*", "note": "Its top is the highest of several saddles.", "rev-vdW-DF2": [-0.27, 0.59, 6.0, 7.1, 7.9], "r²SCAN+rVV10": [-0.18, 0.65, 5.4, 6.6, 7.5], "optB88-vdW": [-0.21, 0.63, 5.6, 6.8, 7.6], "RPBE": [-0.2, 0.55, 6.5, 7.5, 8.2], "bonds_at_the_saddle": "Ti–Cl 2.98 Å, Cl–Si 2.25 Å", "log10_prefactor": 12.3}, {"step": "TiCpCl3* → TiCpCl3(g)", "rev-vdW-DF2": [2.08, 2.08, -3.1, 0.6, 3.1], "r²SCAN+rVV10": [2.08, 2.08, -3.1, 0.5, 3.1], "optB88-vdW": [2.16, 2.16, -4.0, -0.1, 2.5], "RPBE": [0.28, 0.28, 13.0, 13.1, 13.1], "log10_prefactor": 18.9}], "SiH3Cl*": [{"step": "SiH3Cl* → SiH2Cl* + H*", "values": "as above"}, {"step": "SiH3Cl* → SiH3* + Cl*", "rev-vdW-DF2": [-0.21, 0.05, 12.3, 12.4, 12.5], "r²SCAN+rVV10": [-0.24, 0.06, 12.2, 12.3, 12.4], "optB88-vdW": [-0.27, 0.04, 12.4, 12.5, 12.5], "RPBE": [-0.29, 0.07, 12.1, 12.2, 12.3], "bonds_at_the_saddle": "Si–Cl 2.67 Å", "log10_prefactor": 12.8}, {"step": "SiH3Cl* → SiH3Cl(g)", "rev-vdW-DF2": [1.45, 1.45, 2.0, 4.6, 6.4], "r²SCAN+rVV10": [1.47, 1.47, 1.8, 4.4, 6.2], "optB88-vdW": [1.34, 1.34, 3.1, 5.5, 7.2], "RPBE": [0.52, 0.52, 11.9, 12.8, 13.1], "log10_prefactor": 17.3}], "(Cp)*": [{"step": "(Cp)* → cyclo[CCHCHCHCH]* + H*", "rev-vdW-DF2": [-0.05, 1.41, -0.4, 1.9, 3.5], "r²SCAN+rVV10": [-0.07, 1.51, -1.5, 1.0, 2.7], "optB88-vdW": [0.05, 1.56, -2.0, 0.5, 2.4], "RPBE": [0.29, 1.73, -3.8, -0.9, 1.1], "bonds_at_the_saddle": "C–H 1.61 Å", "log10_prefactor": 14.3}]}, "the_precursor_alone": {"about": "One dose and purge of the precursor on the clean face at 400 °C, in rev-vdW-DF2's simulation.", "gases_given_off_less_taken_up_per_nm2": {"TiCpCl3(g)": -3.3, "TiCl4(g)": 2.5, "H2(g)": 2.3, "C2H2(g)": 0.13, "HCl(g)": 0.028}, "left_on_each_nm2": {"CHCHCHC*": 3.2, "CHCHC*": 0.77, "C2*": 0.32, "Si*": 0.13, "Ti(cyclo[CCHCHCHCH])*": 0.11}, "one_of_its_routes": "TiSi(s) + TiCpCl3(g) → 1/4 Ti5Si4(s) + 3/4 TiCl4(g) + CHCHCHC* + 1/3 CHCHC* + 2/3 H2(g)", "steps": [{"step": "TiCpCl3(g) → TiCpCl3*", "values": "as above"}, {"step": "TiCpCl3* → TiCpCl2* + Cl*", "times": "1/4", "values": "as above"}, {"step": "TiCpCl3* → Ti(cyclo[CCHCHCHCH])Cl3* + H*", "times": "3/4", "rev-vdW-DF2": [-0.32, 1.13, 2.3, 4.2, 5.5], "r²SCAN+rVV10": [-0.22, 1.12, 2.5, 4.3, 5.6], "optB88-vdW": [-0.17, 1.18, 1.8, 3.7, 5.1], "RPBE": [0.26, 1.19, 1.7, 3.6, 5.0], "bonds_at_the_saddle": "C–H 1.63 Å", "log10_prefactor": 14.1}, {"step": "Ti(cyclo[CCHCHCHCH])Cl3* → TiCl3* + cyclo[CCHCHCHCH]*", "times": "3/4", "rev-vdW-DF2": [-0.08, 0.18, 10.9, 11.3, 11.5], "r²SCAN+rVV10": [-0.13, 0.18, 11.0, 11.4, 11.6], "optB88-vdW": [-0.07, 0.15, 11.3, 11.6, 11.8], "RPBE": [-0.3, 0.02, 12.7, 12.7, 12.8], "bonds_at_the_saddle": "Ti–C 3.80 Å", "log10_prefactor": 12.9}, {"step": "TiCpCl2* → TiCpCl* + Cl*", "times": "1/4", "values": "as above"}, {"step": "TiCpCl* → Ti(Cp)* + Cl*", "times": "1/4", "values": "as above"}, {"step": "Ti(Cp)* → Ti(cyclo[CCHCHCHCH])* + H*", "times": "1/4", "values": "as above"}, {"step": "Ti(cyclo[CCHCHCHCH])* → Ti* + cyclo[CCHCHCHCH]*", "times": "1/4", "values": "as above"}, {"step": "cyclo[CCHCHCHCH]* → CHCHCHCHC*", "values": "as above"}, {"step": "CHCHCHCHC* → CHCHCHC* + CH*", "values": "as above"}, {"step": "TiCl3* + Cl* → TiCl4*", "times": "3/4", "rev-vdW-DF2": [0.14, 0.43, 7.5, 8.3, 8.9], "r²SCAN+rVV10": [0.16, 0.44, 7.4, 8.2, 8.8], "optB88-vdW": [0.16, 0.42, 7.6, 8.4, 8.9], "RPBE": [0.27, 0.58, 5.9, 7.0, 7.7], "bonds_at_the_saddle": "Ti–Cl 2.88 Å", "log10_prefactor": 12.1}, {"step": "TiCl4* → TiCl4(g)", "times": "3/4", "rev-vdW-DF2": [2.41, 2.41, -7.5, -3.2, -0.2], "r²SCAN+rVV10": [2.46, 2.46, -8.0, -3.6, -0.6], "optB88-vdW": [2.43, 2.43, -7.7, -3.4, -0.4], "RPBE": [0.79, 0.79, 9.8, 11.0, 11.9], "log10_prefactor": 18.0}, {"step": "CH* → C* + H*", "times": "1/3", "rev-vdW-DF2": [0.73, 1.45, -1.3, 1.2, 3.0], "r²SCAN+rVV10": [0.9, 1.58, -2.7, 0.0, 2.0], "optB88-vdW": [0.7, 1.51, -1.9, 0.7, 2.6], "RPBE": [0.94, 1.52, -2.1, 0.6, 2.4], "bonds_at_the_saddle": "C–H 1.68 Å", "log10_prefactor": 14.0}, {"step": "CH* + C* → CHC*", "times": "1/3", "values": "as above"}, {"step": "CHC* + CH* → CHCHC*", "times": "1/3", "rev-vdW-DF2": [-0.64, 0.76, 4.7, 6.1, 7.1], "r²SCAN+rVV10": [-0.58, 0.85, 3.7, 5.3, 6.4], "optB88-vdW": [-0.61, 0.78, 4.5, 6.0, 7.0], "RPBE": [-0.66, 0.73, 5.1, 6.4, 7.4], "bonds_at_the_saddle": "C–C 2.10 Å", "log10_prefactor": 12.8}, {"step": "2 H* → H2*", "times": "2/3", "values": "as above"}, {"step": "H2* → H2(g)", "times": "2/3", "values": "as above"}, {"step": "Ti* → Ti(s)", "times": "1/4", "values": "as above"}, {"step": "5 TiSi(s) → Ti5Si4(s) + Si*", "times": "1/5", "reaction_energy_eV": {"rev-vdW-DF2": 0.77, "r²SCAN+rVV10": 0.93, "optB88-vdW": 0.72, "RPBE": 0.78}}, {"step": "1/2 Ti(s) + Si* → 1/2 TiSi2(s)", "times": "1/2", "values": "as above"}, {"step": "5/6 TiSi2(s) → 1/6 Ti5Si4(s) + Si*", "times": "3/10", "reaction_energy_eV": {"rev-vdW-DF2": 0.4, "r²SCAN+rVV10": 0.43, "optB88-vdW": 0.32, "RPBE": 0.41}}]}, "by_thermodynamics": {"about": "Each reactant's most favourable overall reaction by itself or with the film, whatever its rate, among the calculated solids and this network's gases, by rev-vdW-DF2's free energy at 300 °C.", "TiCpCl3": {"reaction": "19/2 TiSi(s) + TiCpCl3(g) → 19/4 TiSi2(s) + 5 TiC(s) + 3/4 TiCl4(g) + 5/2 H2(g)", "electronic energy, and free energy at 200, 300 and 400 °C with each gas at 1 bar, in eV": {"rev-vdW-DF2": [-2.34, -4.24, -4.49, -4.74], "r²SCAN+rVV10": [-2.04, -3.94, -4.19, -4.45], "optB88-vdW": [-2.19, -4.09, -4.34, -4.6], "RPBE": [-0.49, -2.38, -2.64, -2.89]}, "agreement": "The functionals agree on the sign at 300 °C, where they differ by up to 1.85 eV, or 47% of its mean size."}, "SiH3Cl": {"reaction": "3/2 TiSi(s) + SiH3Cl(g) → 5/4 TiSi2(s) + 1/4 TiCl4(g) + 3/2 H2(g)", "electronic energy, and free energy at 200, 300 and 400 °C with each gas at 1 bar, in eV": {"rev-vdW-DF2": [-0.41, -0.79, -0.86, -0.93], "r²SCAN+rVV10": [-0.27, -0.65, -0.72, -0.79], "optB88-vdW": [-0.21, -0.6, -0.66, -0.74], "RPBE": [-0.21, -0.59, -0.66, -0.74]}, "agreement": "The functionals agree on the sign at 300 °C, where they differ by up to 0.20 eV, or 28% of its mean size."}}, "decomposition_in_the_gas": {"method": "Single points in Gaussian bases in our DFT code, on PBE0-D3(BJ) structures, for the single steps that a search with the learned potential OrbMol-v2 found likeliest. Saddles have transition-state theory's rates, and bonds that break without one a ceiling, from rejoining at every collision. The rates are for 10 Pa of the vapour in 100 Pa of N2, and are forward ones alone, so less is lost where the products rejoin. Surfaces, chains and routes of several steps aren't counted, and can be far faster. Against 5 measured rates of silanes' and aluminium alkyls' eliminations at high pressure, the rates were off by a mean factor of 18.1 in ωB97M-V, 19.8 in PBE0-D3(BJ) and 86.0 in r²SCAN-D4. As free-energy barriers, in ωB97M-V, 8 differences between them of over 0.2 eV (0.68 on average) were 29% off, and 100% had the right sign. So ωB97M-V missed our pass mark (tenfold, with differences under 50% off and 85% right in sign). No transition metal's rate was checked, nor the slowing at low pressure. These rates aren't in the simulation.", "TiCpCl3": {"fastest_at_400_°C": "TiCpCl3 → TiCl3 + Cp", "doubts": ["Some of these results are doubtful; see the notes after them."], "log10 of a ceiling on the calculated channels' forward rate per second at 200, 300 and 400 °C": {"ωB97M-V": [-12.3, -6.8, -3.0], "PBE0-D3(BJ)": [-13.6, -7.9, -3.9], "r²SCAN-D4": [-15.0, -9.1, -4.9], "ωB97M(2)": [-17.0, -10.7, -6.3], "CCSD(T)": [-16.8, -10.5, -6.1]}, "notes_on_the_results": {"doubts": ["ωB97M-V's energy of TiCpCl3 → TiCl3 + Cp is 40 kJ/mol below CCSD(T)'s 346 (both electronic), so the main value is unsure."]}}, "SiH3Cl": {"fastest_at_400_°C": "SiH3Cl → SiHCl + H2", "log10 of the calculated channels' forward rate per second at 200, 300 and 400 °C": {"ωB97M-V": [-16.1, -11.2, -7.7], "PBE0-D3(BJ)": [-14.9, -10.2, -6.9], "r²SCAN-D4": [-14.4, -9.8, -6.6], "ωB97M(2)": [-17.2, -12.1, -8.5], "CCSD(T)": [-16.5, -11.5, -8.0]}}}}, "simulated_growth": {"about": "Simulated every 25 °C. Growth is the metal's atoms a nm² in the last cycle, and counts from 0.15. It's unlimited, as in chemical vapour deposition, if it's over 30 or if a dose of the precursor by itself still deposits over a quarter as much after 200 to 1,900 s of it, on the shared steps, which lack any traps or routes that this cycle's add. That deposit may then still be changing, by tenfold or more. What one reactant deposits otherwise is named at about that share, and etching is a net loss of the metal. Such rates assume an endless supply of gas. Self-limited growth needn't be saturated, since the cycle may clear the residues that stop a reactant by itself. A window is where growth is self-limited, the metal's share of the deposit is within 9 at.% of the film's, the precursor doesn't go on depositing with its residues, and no foreign solid is named. One is named only if it's favoured at the end of every dose (in unlimited growth, of the precursor's), among the elements and the incomplete set of compounds, nearly all binary, that were calculated. The face also has to hold over one atom a nm² of each of its foreign elements, even if only in whole ligands, so a solid may be favoured within a window too. Of several, the one that gains most for each of its atoms is named, though another may be more stable. All four functionals put every checked deposition from a halide, a carbonyl or RuO4 too far uphill, by about half of its enthalpy's mean size, so a lack of growth, or etching, may be false even where they agree.", "doubt": "The precursor's carbon has no sink in the model's main runs, so any that stays shuts the face, and limits the growth by assumption. A lack of deposition by the precursor alone, or a window's upper end, is therefore no sign that it's stable. In the other limit, if its carbon can also become graphite with no barrier, which may be too easy, the precursor alone first goes on depositing at 350 °C in rev-vdW-DF2. Only bare C atoms and chains become graphite, so any other fragments can jam the face, and delay that by over 100 K. ", "rev-vdW-DF2": {"outcomes": {"50 °C": "no growth of TiSi", "75 to 500 °C": "no growth of TiSi, with solid SiC favoured", "525 to 650 °C": "self-limited growth, off the film's composition, with solid SiC favoured"}, "°C": [100, 150, 200, 250, 300, 350, 400], "Ti in a cycle": [0, 0, 0, 0, 0, 0, 0.0091], "Si in a cycle": [0, 0, 0, 0, 0, 0, 0.018], "Ti from the precursor alone, with no sink for its carbon": [0, 0, 0, 0, 0, 0, 0], "Ti from the precursor alone, if its residues can form solids, and its carbon graphite, with no barrier": [0, 0, 0, 0, 0.037, 0.47, 1.5], "C left in broken ligands by its first dose": [0, 0.08, 1.9, 6.8, 8.7, 14, 16], "at_400_°C_where_the_cycles_give_no_growth": {"left_on_each_nm2": {"Si*": 16, "C2*": 3.8, "CHCHCHC*": 0.2, "CHCHC*": 0.16}}}, "r²SCAN+rVV10": {"outcomes": {"50 °C": "no growth of TiSi", "75 to 625 °C": "no growth of TiSi, with solid SiC favoured", "650 °C": "self-limited growth, off the film's composition, with solid SiC favoured"}, "°C": [100, 150, 200, 250, 300, 350, 400], "Ti in a cycle": [0, 0, 0, 0, 0, 0, 0], "Si in a cycle": [0, 0, 0, 0, 0, 0, 0], "Ti from the precursor alone, with no sink for its carbon": [0, 0, 0, 0, 0.0075, 0, 0], "Ti from the precursor alone, if its residues can form solids, and its carbon graphite, with no barrier": [0, 0, 0, 0, 0, 0.081, 0.84], "C left in broken ligands by its first dose": [0.054, 0.37, 3.9, 6.7, 7.2, 9.2, 14], "at_400_°C_where_the_cycles_give_no_growth": {"left_on_each_nm2": {"Si*": 16, "C2*": 3.0, "CHCHCHC*": 0.88, "CHCHC*": 0.35}, "most_limiting_step": "C2H2* → C2H2(g), in the dose and purge of SiH3Cl. Its barrier on the bare face is 2.73 eV. Made ten times faster both ways, it raises the growth a few cycles later from 0.0019 to 0.0042, the most of 24 tried that pile up no residue. Over the last 20 of 200 more cycles the mean growth is 0.0047 with that haste, and 0.002 without."}}, "optB88-vdW": {"outcomes": {"50 °C": "no growth of TiSi", "75 to 475 °C": "no growth of TiSi, with solid SiC favoured", "500 to 650 °C": "self-limited growth, off the film's composition, with solid SiC favoured"}, "°C": [100, 150, 200, 250, 300, 350, 400], "Ti in a cycle": [0, 0, 0, 0, 0, 0, 0.011], "Si in a cycle": [0, 0, 0, 0, 0, 0.0056, 0.023], "Ti from the precursor alone, with no sink for its carbon": [0, 0, 0, 0, 0.023, 0, 0.0075], "Ti from the precursor alone, if its residues can form solids, and its carbon graphite, with no barrier": [0, 0, 0, 0, 0.023, 0.29, 1.5], "C left in broken ligands by its first dose": [0, 0.12, 2.3, 6.8, 7.7, 11, 15], "at_400_°C_where_the_cycles_give_no_growth": {"left_on_each_nm2": {"Si*": 16, "C2*": 3.9, "CHCHC*": 0.1, "CHCHCHC*": 0.095}, "most_limiting_step": "SiCl* + Cl* → SiCl2*, in the dose and purge of SiH3Cl. Its barrier on the bare face is 0.17 eV. Made ten times faster both ways, it raises the growth a few cycles later from 0.011 to 0.022, the most of 21 tried that pile up no residue. Over the last 20 of 200 more cycles the mean growth is 0.022 with that haste, and 0.011 without."}}, "RPBE": {"outcomes": {"50 to 200 °C": "no growth of TiSi", "225 to 300 °C": "no growth of TiSi, with solid SiC favoured", "325 to 400 °C": "no growth of TiSi", "425 to 500 °C": "no growth of TiSi, with solid SiC favoured", "525 to 650 °C": "self-limited growth, off the film's composition"}, "°C": [100, 150, 200, 250, 300, 350, 400], "Ti in a cycle": [0, 0, 0, 0, 0, 0.0091, 0.015], "Si in a cycle": [0, 0, 0, 0, 0.0079, 0.018, 0.03], "Ti from the precursor alone, with no sink for its carbon": [0, 0, 0, 0, 0, 0.014, 0.0083], "Ti from the precursor alone, if its residues can form solids, and its carbon graphite, with no barrier": [0, 0, 0, 0, 0, 0.018, 0.024], "C left in broken ligands by its first dose": [0, 0, 0, 0.02, 0.17, 0.34, 0.42], "at_400_°C_where_the_cycles_give_no_growth": {"left_on_each_nm2": {"Si*": 15, "C2*": 0.4}, "most_limiting_step": "TiCl3* + Cl* → TiCl4*, in the dose and purge of TiCpCl3. Its barrier on the bare face is 0.58 eV. Made ten times faster both ways, it raises the growth a few cycles later from 0.015 to 0.056, the most of 28 tried that pile up no residue. Over the last 20 of 200 more cycles the mean growth is 0.056 with that haste, and 0.015 without."}}, "rev-vdW-DF2, if every adsorbate crowds every other": {"50 to 150 °C": "no growth of TiSi", "175 to 300 °C": "no growth of TiSi, with solid SiC favoured", "325 °C": "no growth of TiSi, with solid C favoured", "350 to 375 °C": "no growth of TiSi, with solid SiC favoured", "400 to 550 °C": "no growth of TiSi", "575 to 650 °C": "no growth of TiSi; the precursor by itself deposits more if its residues can form TiC"}, "rev-vdW-DF2, if a metal atom can join or leave the film with one halogen, as at a kink": {"50 °C": "no growth of TiSi", "75 to 500 °C": "no growth of TiSi, with solid SiC favoured", "525 to 650 °C": "self-limited growth, off the film's composition, with solid SiC favoured"}}, "one_simulated_cycle": {"about": "Cycle 7 of rev-vdW-DF2's simulation at 525 °C, on each nm². Only the largest amounts are given.", "doses": [{"dose": "TiCpCl3", "gases_given_off_less_taken_up": {"C2H2(g)": 0.54, "SiCl2(g)": 0.28, "TiCpCl3(g)": -0.23, "H2(g)": 0.031, "TiCl4(g)": 0.029}, "left_after_its_purge": {"Si*": 16, "C2*": 4.1}, "change_in_solids": {"TiSi2(s)": 0.2}}, {"dose": "SiH3Cl", "gases_given_off_less_taken_up": {"H2(g)": 1.7, "SiH3Cl(g)": -1.2, "SiCl2(g)": 0.54, "HCl(g)": 0.14, "C2H2(g)": 0.032}, "left_after_its_purge": {"Si*": 16, "C2*": 4.1}, "change_in_solids": {}}]}, "simulated_window_up_to_400_°C": {"rev-vdW-DF2": "none", "r²SCAN+rVV10": "none", "optB88-vdW": "none", "RPBE": "none", "agreement": "No functional has one.", "rev-vdW-DF2, if every adsorbate crowds every other": "none", "rev-vdW-DF2, if a metal atom can join or leave the film with one halogen, as at a kink": "none"}}